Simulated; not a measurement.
{"formula": "C2H10F10N2Np2", "space_group": "C2/c", "property": "surface energy and band edges", "of": {"face": "(0 0 1)", "terminations": ["2 H, with CH3 (out of CH3F) at 0.51 Å, N at 1.03 Å, half a plane of F at 1.16 Å and N at 1.26 Å beneath it as cut", "half a plane of F, with F (out of CH3F) at 0.61 Å, NpF at 1.45 Å, 2 F at 1.79 Å, 2 F at 2.54 Å, NpF at 2.88 Å, 2 H at 3.21 Å, CH3F at 3.72 Å, N at 4.23 Å, 2 F at 4.35 Å and N at 4.46 Å beneath it as cut"]}, "method": {"name": "r²SCAN+rVV10 on a slab", "program": "dft"}, "notes": ["The cut isn't flat, but goes round some atoms.", "The cut breaks 7.3 Np–F (2.32 to 2.33 Å) bonds per nm², besides 5.4 H–F (1.67 to 2.28 Å) contacts and 1.8 H···F (1.83 Å) hydrogen bonds, for the two new faces together.", "The slab's two sides differ, so its energy and stress are their means, and any pair of numbers is in the order of the terminations.", "The slab is bare and stoichiometric. A learned potential (PET-OMat) chose its cut.", "The values leave out spin–orbit coupling.", "The remaining notes are on the crystal's structure and ground state.", "A partly filled 5f shell has several states in r²SCAN, and a calculation can end in one that is up to 0.1 eV per atom above the lowest, with another gap and another ranking of the magnetic orders.", "The ground state's moments on neptunium are the spins alone, without the orbital moments that spin–orbit coupling brings. The real moments on neptunium, and their order, may be quite different, or they may vanish.", "r²SCAN puts the filled 5f levels of neptunium too high and the empty ones too low, so the real gap may be much wider than r²SCAN's, as it was by 1.5 to 2 eV in our tests of three dioxides.", "With spin–orbit coupling a gap in r²SCAN+rVV10 is usually too narrow, so it needn't be nearer the real one than the gap without.", "r²SCAN+rVV10 can choose the wrong magnetic order, or give one to a crystal that really has none."], "caution": "Some of these results are doubtful; see the notes after them.", "values": {"mean_surface_energy_J_per_m2": null, "ionisation_energy_eV": null, "electron_affinity_eV": null}, "structure": {"cell": {"a": 15.838, "b": 6.964, "c": 8.74, "beta": 89.89}, "sites": [["N", "8f", 0.0444, 0.2482, 0.4868], ["H", "8f", -0.0011, 0.31, 0.4167], ["H", "8f", 0.0438, 0.1119, 0.8725], ["H", "8f", 0.0617, 0.0158, 0.634], ["H", "8f", 0.0614, 0.3489, 0.5672], ["H", "8f", 0.0972, 0.2177, 0.4223], ["Np", "8f", 0.2197, 0.4157, 0.1674], ["C", "8f", 0.0118, 0.0721, 0.561], ["F", "8f", 0.08, 0.4259, 0.1691], ["F", "8f", 0.1689, 0.1168, 0.2893], ["F", "8f", 0.1757, 0.1787, 0.9977], ["F", "8f", 0.18, 0.2717, 0.7047], ["F", "8f", 0.1976, 0.4515, 0.4279]], "relaxed_in": "r²SCAN+rVV10", "starting_structure": "a measured one from the Crystallography Open Database", "slab": {"atoms": 156, "thickness_A": 26.2, "surface_cell": {"a": 6.96, "b": 8.65, "gamma": 66.3}}}, "ground_state": {"method": "r²SCAN+rVV10", "program": "dft", "energy_above_hull_meV_per_atom": 31, "magnetic_order": "ferromagnetic", "kind_of_order_is_decided_in_this_method": false}, "notes_on_the_results": {"notes": ["As cut, the slab seems to have an electric field inside, from a polar cut or from charge that passes between its sides, and it wasn't relaxed. Another termination of this face needn't have one. Such a field tilts a slab's levels, and makes its energy depend on its thickness. So its figures are unreliable, and none is given as a value.", "The remaining notes are on the crystal's structure and ground state.", "The magnetic order is undecided, since the lowest states are too close to rank with confidence."], "on_the_method": {"known_error": "None applies, since it gives no value."}}, "run_times": {"this_property": ["The learned potential PET-OMat, first guess at the structure, which DFT may not use (52 atoms): 16 s on 4 vCPUs (AMD EPYC).", "The learned potential PET-OMat, screening and relaxations of candidate slabs, 8 runs: from 10 s (at most 96 atoms) to 41 min (at most 200 atoms, 13 faces) on 16 vCPUs (AMD EPYC), summing to 62 min.", "r²SCAN+rVV10 relaxation in a fixed cell, 6 runs (spin-polarised, cell with vacuum): from 38 min (156 atoms, 6 k-points, 5 steps) to 3.4 h (156 atoms, 3 k-points, 17 steps) on 16 vCPUs (Intel Xeon), summing to 12 h.", "r²SCAN+rVV10 single point, 12 runs (spin-polarised): from 39 s (52 atoms, 3×3×3 k-mesh) to 78 min (156 atoms, 16 k-points, cell with vacuum) on 16 vCPUs, summing to 3.2 h.", "r²SCAN+rVV10 single point, 7 runs (spin-polarised, cell with vacuum): from 16 min (104 atoms, 4 k-points) to 7.2 h (156 atoms, 56 k-points) on 32 vCPUs (Intel Xeon), summing to 16 h.", "r²SCAN+rVV10 single point with band energies (260 atoms, 6 k-points, bands at 10 k-points, spin-polarised, cell with vacuum): 87 min on 32 vCPUs (Intel Xeon).", "r²SCAN+rVV10 single point with band energies, 3 runs (spin-polarised): from 81 s (52 atoms, 18 k-points, bands at 1 k-point) to 2.2 h (156 atoms, 16 k-points, bands at 20 k-points, cell with vacuum) on 16 vCPUs (Intel Xeon), summing to 3.1 h.", "HSE06 single point with band energies, 2 runs (52 atoms, 18 k-points, bands at 1 k-point, spin-polarised): 8.7 to 19 min each on 16 vCPUs.", "PBEsol+U single point, 2 runs (52 atoms, 9 k-points, spin-polarised): 43 to 66 s each on 4 vCPUs (AMD EPYC).", "PBEsol+U search for the lowest filling of the orbitals (52 atoms, 9 k-points, spin-polarised, light settings): 3.5 min on 4 vCPUs (AMD EPYC).", "HSE06 single point, with its SCF unconverged, 3 runs (spin-polarised, cell with vacuum): from 21 min (104 atoms, 4 k-points) to 69 min (156 atoms, 2 k-points) on 32 vCPUs (Intel Xeon), summing to 2.2 h.", "r²SCAN+rVV10 single point, with its SCF unconverged, 2 runs (156 atoms, 9 k-points, spin-polarised, cell with vacuum): 37 to 93 min each on 16 vCPUs.", "HSE06 single point, unfinished (104 atoms, 4 k-points, spin-polarised, cell with vacuum): 5.0 h on 32 vCPUs (Intel Xeon).", "HSE06 single point, unfinished (104 atoms, 4 k-points, spin-polarised, cell with vacuum): 15 h on 16 vCPUs (Intel Xeon).", "Together these used 1386 vCPU-hours.", "These runs were for 5 cuts of its faces together."]}}